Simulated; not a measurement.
{"formula": "NiPt5", "space_group": "P4/mmm", "property": "magnetic moments under pressure", "method": {"name": "r²SCAN, from cells of slightly less and more volume with the shape and atoms relaxed, at 0 K", "program": "dft", "known_error": "In our tests of r²SCAN on three strongly magnetic metals, the net moment's fall with pressure was within 12% of the measured one in two of them, but three times too small in YFe₂, and in 29 crystals whose d ln m/d ln V was 1 or more, another meta-GGA found no magnetic order in half, and typically differed by a factor of two in the rest."}, "notes": ["The values leave out spin–orbit coupling.", "The remaining notes are on the crystal's structure and ground state.", "r²SCAN can give a metal moments that are too large, or that the real one lacks, and can choose the wrong order."], "caution": "The crystal's structure or ground state is in some doubt; see the notes after the results.", "structure": {"cell": {"a": 2.756, "c": 11.534}, "sites": [["Ni", "1a", 0, 0, 0], ["Pt", "1d", 0.5, 0.5, 0.5], ["Pt", "2g", 0, 0, 0.326], ["Pt", "2h", 0.5, 0.5, 0.149]], "relaxed_in": "r²SCAN", "starting_structure": "a calculated one from the Alexandria database"}, "values": {"log_moment_slope_with_log_volume": 1.69, "hydrostatic_bulk_modulus_GPa": 256}, "ground_state": {"method": "r²SCAN", "program": "dft", "energy_above_hull_meV_per_atom": 11, "magnetic_order": "ferromagnetic"}, "notes_on_the_results": {"notes": ["With 2% less and more volume (steps of 0.02 in ln V), and the shape and atoms relaxed, in the same magnetic order, the pressure changes by +5.38 and −4.85 GPa, which is a bulk modulus of 256 GPa. Each 1% of volume changes a by 0.32% and c by 0.36%.", "The integral of the spin density's size, which is 0.55 μB per atom, changes by −3.77% when squeezed and by +3.00% when stretched, so d ln m/d ln V is 1.69. The net moment changes by −0.108 and +0.084 μB per formula unit.", "The remaining notes are on the crystal's structure and ground state.", "Another structure of this formula, one from Alexandria in space group Cmmm, lies 11 meV per atom below the crystal."]}, "run_times": {"this_property": ["r²SCAN relaxation in a fixed cell, 5 runs (6 atoms, 972 k-points, spin-polarised): from 11 s (1 step) to 19 s (3 steps) on 16 vCPUs (AMD EPYC), summing to 72 s."]}}